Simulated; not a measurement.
{"step": "Al(C2H5)2* + TaF5* → Al(C2H5)2F* + TaF4*", "face": "Al₃Ta(110)", "about": "Part of a network of reactions for the thermal atomic layer deposition of Al3Ta on itself. The slab was cut from the crystal at rev-vdW-DF2's lattice (a = 3.846, c = 8.550 Å), and is 8.1 Å thick, with its lowest 57% of atoms held and Al outermost. In rev-vdW-DF2 it had the lowest surface energy of 23 endings of 9 low-index faces that aren't polar, each in its smallest cell, at chemical potentials midway between those of the film's equilibria with its two neighbouring solids. In rev-vdW-DF2's tests of this slab with Cl, CO and an adatom, a finer k-mesh than the energies' moved an energy of adsorption by up to 0.01 eV (0.7%), a wider cell (where the site was the same) by 0.01 eV (0.6%), and more held layers by 0.04 eV (2.3%), where the percentages are of those energies' mean size.", "method": "Plane-wave PAW DFT in our DFT code. rev-vdW-DF2 made the structures and vibrations, from starts that learned potentials proposed, and r²SCAN+rVV10, optB88-vdW and RPBE are single points on those structures. optB88-vdW is close kin to rev-vdW-DF2, so their agreement shows little, and RPBE has no dispersion, so it binds large fragments too weakly. A star marks what is adsorbed. Each fragment is alone in its cell on a clean face, where a film that grows is crowded and rough. Energies are electronic, with no zero-point energy unless they say so. The slab is Al88Ta24, with its lowest 64 atoms held, in a cell of 1.86 nm² by 27.5 Å, with a dipole correction. Its k-mesh is 2×2 shifted for structures and 3×3 shifted for energies, which are extrapolated from a Gaussian smearing of 0.2 eV. Each energy had a search for lower electronic states. rev-vdW-DF2's also tested for a magnet, and the other methods have spin only where it found one. Wavenumbers are with the slab held still, so by the reduced mass the stretch of a bond to one of its atoms is too low, by up to about half where that atom is much the lighter. Reactants and products are each at their lowest found, and apart, from runs that aren't among those timed here. For a metal complex that any cycle doses, a whole silane, H2, O2, O3 and N2O, that is only among the forms in which it lands from the gas. Atoms count as bonded within 1.22 times the sum of their covalent radii plus 0.1 Å, and hollows of different stacking aren't told apart.", "search": "The learned potential PET-MAD began 18 scans and 40 guesses with the bonds half made, and refined the lowest, which it also tried at 24 other places. Another learned potential climbed from 32 copies of the lowest tops. DFT tried 3 of the lowest paths, and a lower one may exist. Moves between sites and conformers are taken to be faster than the step. One calculator jumped between all these structures, which is the likely cause of any warning on its trajectory's energy.", "known_errors": ["Against 15 barriers of small molecules on Ru, Rh, Ir and NiAl, derived from measurements (three are those of functionals that match molecular beams, one of them RPBE), the mean absolute error was 0.41 eV (46% of the mean size) in rev-vdW-DF2, 0.50 (55%) in r²SCAN+rVV10, 0.35 (39%) in optB88-vdW and 0.16 (18%) in RPBE. On average rev-vdW-DF2 put the 7 from the gas 0.56 eV (77%) too low, the 5 splittings on the surface 0.29 eV (31%) too low and the 3 recombinations 0.28 eV (22%) too high. In rev-vdW-DF2, 29 differences between them of over 0.2 eV (0.87 on average) were 58% off, and 86% had the right sign. So rev-vdW-DF2 missed our pass mark (0.2 eV and 25%, with differences under 50% off and 85% right in sign). RPBE met it. Trends between faces are barely tested. No measured case had a halogen, a precursor or a large ligand, or was on Mo or a silicide.", "In all 26 whole reactions that were checked against tabulated enthalpies (of metal halides, carbonyls and RuO₄), all four methods put the way from the gaseous precursor to the film too far uphill, by a mean 1.6 to 1.9 eV a molecule (47% to 57% of the mean size). Their spread doesn't show this error, and how it's shared among the steps is unknown.", "A random 162 steps were searched again on PET-MAD alone, about three times as hard and from another seed. In rev-vdW-DF2 its top was over 0.1 eV lower (about 14% of a typical barrier) in 24, and that much higher in 11. Only 10 of the lower ones were converged saddles that lead to the products, and those were at most 0.5 eV lower.", "As a test of the program alone, VASP made r²SCAN+rVV10 single points on the same structures for 1099 steps of smaller fragments without spin. Its barriers differed from our DFT code's by a mean 0.004 eV (0.6% of their mean size), and by at most 0.03."], "outcome": "The top is a saddle that was converged on DFT's forces, with a negative curvature along its mode. DFT relaxations from its two sides gave the structures before and after it. Those could stop at 0.05 eV/Å, so either may be a shelf and no true minimum.", "top_above_the_reactants_eV": {"rev-vdW-DF2": -0.01, "r²SCAN+rVV10": -0.09, "optB88-vdW": 0.0, "RPBE": 0.16, "range": "0.25 eV, of values near zero (0.09 eV without RPBE)"}, "reaction_energy_eV": {"rev-vdW-DF2": -0.78, "r²SCAN+rVV10": -0.82, "optB88-vdW": -0.75, "RPBE": -0.75, "range": "0.07 eV, 9% of their mean size (0.07 eV without RPBE)", "signs": "agree"}, "rates": {"about": "By transition-state theory, at kT/h over the highest in free energy of the top and the two sides, with no tunnelling, diffusion or count of equivalent paths. Where two fragments meet, a constant is per site, and is to be multiplied by both coverages. The adsorbate's atoms vibrate harmonically on a rigid slab, with imaginary modes and those under 50 cm⁻¹ raised to that, which understates the entropy of what is loosely bound.", "°C": [200, 300, 400], "forward": {"rev-vdW-DF2_zero_point_change_to_the_top_eV": -0.01, "rev-vdW-DF2_prefactor_over_the_top_at_300_°C_per_s": "6.0e+11", "log10_rate_constant_per_s": {"rev-vdW-DF2": [11.9, 11.9, 11.9], "r²SCAN+rVV10": [12.8, 12.6, 12.5], "optB88-vdW": [11.8, 11.8, 11.8], "RPBE": [10.1, 10.4, 10.6], "range": [2.7, 2.2, 1.9], "range_without_RPBE": [1.0, 0.8, 0.7]}}, "backward": {"rev-vdW-DF2_zero_point_change_to_the_top_eV": 0.01, "rev-vdW-DF2_prefactor_over_the_top_at_300_°C_per_s": "1.6e+12", "log10_rate_constant_per_s": {"rev-vdW-DF2": [3.8, 5.3, 6.3], "r²SCAN+rVV10": [4.2, 5.6, 6.6], "optB88-vdW": [4.0, 5.4, 6.4], "RPBE": [2.4, 4.1, 5.3], "range": [1.8, 1.5, 1.3], "range_without_RPBE": [0.4, 0.3, 0.3]}}}, "in_rev-vdW-DF2": {"apart": {"Al(C2H5)2*": "Al to 4 Al and 1 Ta", "TaF5*": "Ta to 4 Al and 1 Ta; F to 1 Al (×4)", "Al(C2H5)2F*": "Al to 2 Al and 1 Ta; C to 1 Al; F to 1 Al", "TaF4*": "Ta to 4 Al and 1 Ta; F to 1 Al (×4)"}, "along_the_path": {"before": {"eV_against_the_top_on_the_structures_mesh": -0.03, "parting_Ta16–F21_Å": 2.24, "forming_Al1–F21_Å": 2.92, "bonded": "Al to 3 Al and 1 Ta; C to 1 Al; Ta to 4 Al and 1 Ta; F to 1 Al (×4)"}, "top": {"eV_against_the_top_on_the_structures_mesh": 0.0, "parting_Ta16–F21_Å": 2.49, "forming_Al1–F21_Å": 2.49, "bonded": "Al to 3 Al and 1 Ta; C to 1 Al; Ta to 4 Al and 1 Ta; F to 1 Al (×4)"}, "after": {"eV_against_the_top_on_the_structures_mesh": -0.42, "parting_Ta16–F21_Å": 3.43, "forming_Al1–F21_Å": 1.85, "bonded": "Al to 2 Al and 1 Ta; C to 1 Al; Ta to 4 Al and 1 Ta; F to 1 Al (×4)"}}, "at_the_top": {"bonds_to_the_slab_Å": {"Al1–Al(s)": [2.64, 2.81, 3.15], "Al1–Ta(s)": [2.74], "C2–Al(s)": [2.23], "Ta16–Ta(s)": [2.7], "Ta16–Al(s)": [2.96, 2.99, 3.03, 3.07], "F17–Al(s)": [1.98], "F18–Al(s)": [1.82], "F20–Al(s)": [1.97], "F21–Al(s)": [1.81]}, "own_bonds_Å": {"Al1–C2": 2.18, "C2–C5": 1.54, "Al1–C9": 1.99, "C9–C12": 1.53, "Ta16–F17": 2.04, "Ta16–F18": 2.16, "Ta16–F19": 1.9, "Ta16–F20": 2.04, "Ta16–F21": 2.49}, "bader_charge_e": -2.48, "bader_charges_e": {"Al1": 1.43, "C2": -0.86, "C5": 0.02, "C9": -0.65, "C12": 0.03, "Ta16": 1.68, "F17": -0.81, "F18": -0.85, "F19": -0.67, "F20": -0.81, "F21": -0.9}, "work_function_eV": {"clean": 4.01, "with_it": 3.94}, "d_band_centre_of_the_bonded_atoms_when_clean_eV": 0.47, "largest_move_of_a_slab_atom_Å": 0.17, "wavenumbers_cm-1": "136i 45 64 75 84 91 96 96 102 121 131 142 163 166 181 197 204 207 250 255 258 282 297 308 324 366 381 413 426 431 450 514 575 584 616 876 898 933 939 972 985 1167 1178 1195 1210 1360 1365 1372 1391 1425 1430 1444 1449 2883 2887 2896 2908 2928 2940 2954 2964 2975 2984", "structure_Å": "Al1 0.00 0.00 1.49; C2 -0.01 -2.00 2.34; H3 -0.46 -3.01 2.18; H4 -0.77 -1.56 3.01; C5 1.33 -2.16 3.06; H6 1.23 -2.72 4.00; H7 2.06 -2.71 2.44; H8 1.80 -1.20 3.30; C9 0.13 1.12 3.13; H10 -0.11 0.49 4.00; H11 -0.70 1.84 3.04; C12 1.45 1.87 3.37; H13 1.39 2.51 4.27; H14 1.70 2.54 2.53; H15 2.30 1.19 3.51; Ta16 -4.60 -1.46 1.54; F17 -4.88 0.53 1.90; F18 -5.23 -3.51 1.79; F19 -3.14 -2.43 2.29; F20 -6.61 -1.50 1.87; F21 -2.48 -0.17 1.70; Ta(s) 0.06 0.36 -1.22; Al(s) -0.13 -2.26 0.13; Al(s) 2.47 1.22 -0.03; Al(s) -2.29 -0.44 -0.08; Ta(s) -4.68 -1.36 -1.15; Al(s) -4.96 -3.99 0.05; Al(s) -4.58 1.24 0.09; Al(s) -7.18 -2.07 0.08"}}, "notes": ["Whatever has over nine atoms other than H is in a wider cell than the rest. Each energy is taken against its own cell's clean slab.", "In r²SCAN+rVV10 the top lies below the reactants or the products, so the barrier is only the rise to the higher of those."], "run_times": ["a search for a fragment's poses with the learned potential PET-MAD (127 atoms): 2,308 s on 16 vCPUs (Intel Xeon).", "a search for a step's saddles with the learned potential PET-MAD (133 atoms): 1,797 s on 16 vCPUs (AMD EPYC).", "rev-vdW-DF2 search for a saddle and its ends in our DFT code, with the learned potential PET-MAD choosing the steps (133 atoms): 1,141 s on 16 vCPUs (AMD EPYC).", "rev-vdW-DF2 relaxation of a slab in our DFT code (112 atoms): 74 s on 16 vCPUs (AMD EPYC).", "rev-vdW-DF2 single point on a slab in our DFT code, with a search for lower electronic states, 2 runs (112 atoms): 42 to 577 s each on 16 vCPUs (AMD EPYC).", "r²SCAN+rVV10 single point on a slab in our DFT code, with a search for lower electronic states, 2 runs (112 to 133 atoms): 257 to 362 s each on 16 vCPUs (AMD EPYC).", "optB88-vdW single point on a slab in our DFT code, with a search for lower electronic states, 2 runs (112 to 133 atoms): 103 to 109 s each on 16 vCPUs (AMD EPYC).", "RPBE single point on a slab in our DFT code, with a search for lower electronic states, 2 runs (112 to 133 atoms): 89 to 118 s each on 16 vCPUs (AMD EPYC, Intel Xeon).", "searches for saddles and their ends with a learned potential, and not DFT (133 atoms): 33 s on one shared H100.", "a run of our DFT code that needed more memory (133 atoms): 372 s on 16 vCPUs (Intel Xeon).", "rev-vdW-DF2 single point on a slab in our DFT code, with a search for lower electronic states (133 atoms): 290 s on 32 vCPUs (AMD EPYC).", "rev-vdW-DF2 force constants of an adsorbate by finite differences in our DFT code, 4 runs (133 atoms): 805 to 1,234 s each on 16 vCPUs (AMD EPYC, Intel Xeon)."]}